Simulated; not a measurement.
{"material": "amorphous SiO₂/largely crystalline HfO₂ with an oxide layer of 50% La and 50% Tm", "family": "dipole layers between amorphous silica and largely crystalline hafnia", "design": {"dopant": "La", "codopant": "Tm", "share": 50}, "added_cations_1e14_per_cm2": {"La": 3.63, "Tm": 3.63}, "method": "Learned potentials made this structure. NEP89 quenched the two films, and PET-MAD relaxed them, and then, with every mass set to 25 u, melted the middle of the stack at 5000 K, held it at 3200 K for 4.5 ps, cooled it to 1400 K in 9 ps and then to 100 K, and relaxed it. r²SCAN in our DFT code at 500 eV (PAW, Γ point, dipole correction) then relaxed it for up to 12 steps, towards 0.12 eV/Å. Atoms tagged 0 stayed where the potentials put them, and those tagged 2 moved as one body. The undoped stacks' and crystalline oxides' values were calculated beforehand in our DFT code, with the same PAW files. A threshold shift is the vacuum step of a blank, which is the same stack with a layer of HfO₂, less this stack's. The learned potential is poor for open 4f shells, so it melted Lu in place of Tm, and only the DFT relaxation tells the two apart. There Tm is trivalent, with its 4f electrons held in the core, so their levels are left out of the gap.", "check_against_measurements": "This method missed its check: for six elements, differences between mean shifts were 0.32 V off, where 0.25 was allowed and predicting no change gives 0.44. That supports a large change's direction, and not its size. The other quantities are unchecked. No measured shift was compared for Tm.", "limits": "There is no silicon channel, gate metal or fixed charge, and the layer was put at the interface by hand. The potentials have no explicit long-range electrostatics. PET-MAD's energies favour large dipoles more than r²SCAN's do, so it probably exaggerates differences between layers. The slab's free faces can set its gap. The melt's height is fixed by an assumed volume for each oxide, which the added thickness mostly repeats.", "note": "This is one small glass. Its step scatters from glass to glass by 0.6 to 1.2 V, depending on the layer, so only the mean of many is a prediction. A state's shares are as our DFT code divides it among the atoms, and another division would give other shares.", "caution": "Some of these results are doubtful; see the notes after them.", "zero_of_the_shifts": "The blank only adds HfO₂ to HfO₂, which should shift nothing, yet its vacuum step lies 0.26 ± 0.05 V from that of the stack with no layer, for an unknown cause. So the zero of these shifts is unsure by about that much, and those from the blank were mostly more negative than the measured ones.", "threshold_shift_of_all_cells_V": {"mean": -0.441, "standard_error": 0.075, "cells": 128, "mean_from_the_stack_with_no_layer": -0.177}, "r2SCAN": {"vacuum_step_hafnia_less_silica_eV": -0.642, "slab_gap_eV": 3.496, "highest_filled_state_shares": {"Si": 0.03, "O": 0.94, "Hf": 0.0, "Tm": 0.03, "La": 0.0}, "lowest_empty_state_shares": {"Si": 0.0, "O": 0.46, "Hf": 0.47, "Tm": 0.0, "La": 0.07}, "threshold_shift_V": 0.245, "largest_force_left_eV_per_angstrom": 0.366, "dopants": {"La": {"effective_coordination_number": 5.34, "oxygen_bond_angstrom": 2.443, "share_of_its_oxygens_on_Si": 0.32, "share_of_its_oxygens_on_Hf": 0.77}, "Tm": {"effective_coordination_number": 5.81, "oxygen_bond_angstrom": 2.242, "share_of_its_oxygens_on_Si": 0.56, "share_of_its_oxygens_on_Hf": 0.5}}, "Si_O_Si_bridges": 42, "oxygens_on_one_Si": 12, "O_O_bonds": 0}, "structure_from_the_learned_potentials": {"cell_angstrom": [10.5, 10.5, 30.0], "elements": "Si O O Si Si Si Si O O Si Si O Si O O O O O O Si O O Si O O O O Si O Si O Si O O O O O O Si O O O Si O Si O Si Si O Si O Si Si O O Si O O O O O O O Si O Si O O O O O O O O O O Hf O O O O O O Hf Hf O Hf Hf Hf Hf O Hf O O Hf Hf Hf O O O O O O Hf Hf O O O O O O O Hf O O Hf O O O O O Hf O Hf O O O O O O O Hf O Hf O Hf Hf O O O Hf O Hf Hf O O Tm O O La O La Tm O O La O O La O Tm Tm O O", "tags": "11100111110010101000110110011010100010101011100001110010100110110111010111121121121111111211121121112122112111212211122121112212122112112111221111111111111111111111", "positions_angstrom": [[5.101, 2.195, 14.248], [8.697, 8.603, 10.271], [2.095, 10.342, 10.932], [3.596, 3.694, 6.455], [5.059, 10.08, 8.275], [9.367, 5.268, 10.636], [3.55, 6.041, 11.515], [9.796, 10.192, 12.072], [9.046, 5.797, 15.088], [9.444, 9.528, 13.499], [6.963, 6.134, 8.042], [6.933, 4.547, 8.333], [10.052, 9.388, 10.674], [4.485, 0.013, 5.065], [3.536, 4.903, 10.328], [4.47, 0.942, 7.579], [6.029, 0.426, 11.479], [0.477, 1.61, 7.722], [4.698, 9.013, 7.127], [1.615, 8.083, 6.914], [0.639, 2.19, 11.182], [10.016, 5.892, 9.259], [4.222, 6.594, 6.408], [8.123, 10.398, 14.082], [8.657, 3.883, 10.216], [10.227, 4.294, 7.064], [6.672, 10.283, 8.442], [5.217, 9.547, 11.257], [10.247, 5.054, 11.952], [5.058, 1.201, 6.062], [4.827, 6.021, 12.55], [3.952, 9.093, 5.663], [10.127, 0.02, 9.55], [4.401, 7.62, 5.127], [2.312, 8.982, 5.705], [0.42, 6.954, 6.842], [9.122, 7.969, 13.344], [8.428, 6.353, 7.34], [3.039, 3.7, 9.356], [5.656, 6.439, 7.15], [0.738, 8.285, 10.87], [4.059, 3.789, 8.003], [2.073, 1.487, 11.145], [3.134, 2.246, 10.126], [7.469, 3.358, 9.278], [4.502, 2.638, 5.611], [7.608, 0.792, 7.543], [0.862, 3.185, 7.539], [8.03, 2.126, 8.414], [7.489, 7.627, 10.573], [1.887, 8.454, 13.031], [2.337, 8.751, 11.463], [9.959, 5.845, 7.58], [2.048, 3.235, 6.439], [6.359, 8.353, 11.519], [10.395, 0.1, 7.976], [6.734, 7.154, 9.255], [1.39, 3.783, 8.966], [3.802, 5.15, 5.807], [4.614, 9.6, 9.74], [2.482, 1.698, 12.734], [8.996, 0.065, 7.114], [9.916, 4.286, 17.672], [6.312, 1.992, 11.643], [0.916, 9.347, 7.715], [8.013, 1.551, 13.91], [6.296, 2.809, 10.27], [3.979, 9.43, 12.269], [6.688, 1.162, 6.226], [3.192, 7.486, 10.816], [2.917, 7.122, 7.323], [8.106, 6.266, 11.252], [3.938, 0.205, 21.002], [1.248, 0.903, 20.811], [7.388, 2.738, 18.306], [6.764, 0.446, 24.935], [3.034, 1.857, 16.335], [4.909, 7.658, 18.934], [8.694, 6.222, 23.295], [2.276, 1.449, 18.199], [2.767, 10.012, 16.046], [9.958, 4.182, 22.554], [4.419, 0.793, 14.697], [5.162, 9.474, 20.088], [0.146, 5.301, 15.989], [6.664, 4.226, 20.279], [2.078, 8.254, 16.711], [8.426, 4.385, 19.214], [0.208, 2.544, 21.63], [5.292, 6.022, 23.805], [9.163, 7.784, 21.206], [5.598, 2.471, 22.085], [1.004, 4.546, 14.438], [3.605, 9.613, 23.763], [5.842, 6.179, 20.144], [10.302, 6.12, 22.012], [7.631, 7.8, 22.589], [4.405, 2.867, 20.49], [9.529, 10.102, 19.896], [10.345, 1.424, 18.09], [6.677, 5.023, 24.779], [4.845, 1.813, 17.358], [0.397, 7.723, 23.059], [5.524, 10.064, 23.745], [5.436, 3.139, 18.725], [7.428, 6.261, 18.69], [7.438, 2.888, 22.846], [6.323, 6.157, 22.1], [6.453, 0.062, 19.01], [3.802, 5.648, 20.272], [2.016, 2.685, 22.68], [1.047, 8.493, 20.317], [2.769, 0.757, 22.508], [6.09, 8.093, 23.915], [1.402, 6.834, 18.181], [2.726, 7.391, 19.671], [3.601, 8.05, 21.397], [6.41, 0.478, 22.128], [4.65, 4.309, 22.782], [9.771, 5.593, 20.1], [3.538, 6.754, 24.307], [2.98, 4.3, 21.587], [1.454, 1.625, 15.108], [5.636, 6.677, 17.007], [8.573, 9.479, 23.206], [9.917, 1.014, 22.65], [0.406, 9.335, 17.479], [8.929, 2.609, 24.884], [2.344, 5.701, 12.559], [1.865, 5.848, 22.273], [4.485, 1.5, 23.332], [8.408, 0.992, 18.877], [6.669, 1.936, 14.796], [8.207, 1.138, 23.766], [2.086, 3.712, 16.927], [10.245, 9.502, 21.922], [8.331, 4.265, 23.98], [9.335, 2.689, 20.068], [5.198, 4.952, 18.114], [6.505, 8.264, 20.887], [2.488, 7.881, 23.063], [1.483, 9.812, 22.811], [1.26, 10.373, 19.086], [0.98, 3.104, 18.432], [1.162, 6.985, 15.4], [0.174, 9.783, 14.507], [10.218, 0.626, 16.046], [3.786, 7.151, 16.405], [6.631, 8.137, 16.073], [6.111, 10.375, 16.439], [9.397, 2.123, 14.471], [3.511, 5.428, 14.59], [0.577, 2.869, 13.168], [5.803, 5.626, 15.343], [7.76, 2.071, 12.405], [7.154, 6.658, 13.871], [4.159, 3.223, 15.054], [5.248, 2.627, 12.701], [9.559, 7.738, 18.908], [8.289, 0.28, 17.027], [2.486, 10.369, 13.908], [0.52, 6.691, 13.164], [1.489, 3.686, 20.265], [2.935, 9.161, 18.651]]}, "structure_after_r2SCAN": {"cell_angstrom": [10.5, 10.5, 30.0], "elements": "Si O O Si Si Si Si O O Si Si O Si O O O O O O Si O O Si O O O O Si O Si O Si O O O O O O Si O O O Si O Si O Si Si O Si O Si Si O O Si O O O O O O O Si O Si O O O O O O O O O O Hf O O O O O O Hf Hf O Hf Hf Hf Hf O Hf O O Hf Hf Hf O O O O O O Hf Hf O O O O O O O Hf O O Hf O O O O O Hf O Hf O O O O O O O Hf O Hf O Hf Hf O O O Hf O Hf Hf O O Tm O O La O La Tm O O La O O La O Tm Tm O O", "tags": "11100111110010101000110110011010100010101011100001110010100110110111010111121121121111111211121121112122112111212211122121112212122112112111221111111111111111111111", "positions_angstrom": [[5.25, 2.326, 14.302], [8.702, 8.551, 10.114], [2.158, 10.419, 11.012], [3.596, 3.694, 6.455], [5.059, 10.08, 8.275], [9.399, 5.313, 10.661], [3.552, 6.112, 11.368], [9.681, 10.093, 12.014], [9.778, 5.836, 15.222], [9.492, 9.506, 13.493], [6.963, 6.134, 8.042], [6.933, 4.547, 8.333], [9.993, 9.383, 10.592], [4.485, 0.013, 5.065], [3.504, 4.987, 10.199], [4.47, 0.942, 7.579], [6.042, 0.515, 11.516], [0.477, 1.61, 7.722], [4.698, 9.013, 7.127], [1.615, 8.083, 6.914], [0.725, 2.279, 11.367], [10.057, 5.906, 9.275], [4.222, 6.594, 6.408], [8.226, 10.443, 14.119], [8.713, 3.92, 10.211], [10.227, 4.294, 7.064], [6.672, 10.283, 8.442], [5.253, 9.622, 11.273], [10.117, 5.169, 12.117], [5.058, 1.201, 6.062], [4.878, 6.063, 12.314], [3.952, 9.093, 5.663], [10.106, 0.085, 9.547], [4.401, 7.62, 5.127], [2.312, 8.982, 5.705], [0.42, 6.954, 6.842], [9.209, 7.925, 13.455], [8.428, 6.353, 7.34], [3.035, 3.717, 9.331], [5.656, 6.439, 7.15], [0.758, 8.377, 10.681], [4.059, 3.789, 8.003], [2.142, 1.563, 11.212], [3.159, 2.297, 10.143], [7.512, 3.38, 9.28], [4.502, 2.638, 5.611], [7.608, 0.792, 7.543], [0.862, 3.185, 7.539], [8.03, 2.126, 8.414], [7.466, 7.652, 10.544], [1.882, 8.484, 12.925], [2.258, 8.778, 11.361], [9.959, 5.845, 7.58], [2.048, 3.235, 6.439], [6.412, 8.464, 11.457], [10.395, 0.1, 7.976], [6.689, 7.128, 9.261], [1.39, 3.783, 8.966], [3.802, 5.15, 5.807], [4.612, 9.684, 9.763], [2.673, 1.757, 12.764], [8.996, 0.065, 7.114], [10.165, 4.314, 17.711], [6.383, 2.059, 11.673], [0.916, 9.347, 7.715], [8.147, 1.595, 13.915], [6.353, 2.872, 10.302], [4.074, 9.459, 12.336], [6.688, 1.162, 6.226], [3.194, 7.582, 10.72], [2.917, 7.122, 7.323], [8.107, 6.293, 11.22], [4.066, 0.169, 21.0], [1.364, 0.904, 20.78], [7.563, 2.792, 18.282], [6.894, 0.45, 24.919], [3.195, 1.912, 16.332], [5.009, 7.606, 18.964], [8.824, 6.226, 23.279], [2.426, 1.422, 18.176], [2.904, 10.14, 16.0], [10.088, 4.186, 22.538], [4.54, 0.929, 14.71], [5.291, 9.467, 20.041], [0.904, 5.365, 16.317], [6.823, 4.203, 20.283], [2.452, 8.359, 16.702], [8.619, 4.415, 19.179], [0.345, 2.55, 21.65], [5.422, 6.026, 23.789], [9.278, 7.798, 21.197], [5.729, 2.483, 22.066], [1.544, 4.634, 14.588], [3.734, 9.618, 23.747], [5.968, 6.15, 20.148], [10.429, 6.132, 21.986], [7.76, 7.804, 22.573], [4.544, 2.866, 20.472], [9.638, 10.086, 19.872], [10.507, 1.342, 18.11], [6.806, 5.028, 24.763], [4.994, 1.842, 17.366], [0.526, 7.727, 23.043], [5.654, 10.069, 23.729], [5.61, 3.174, 18.716], [7.591, 6.231, 18.726], [7.568, 2.893, 22.829], [6.458, 6.156, 22.09], [6.603, 0.137, 19.046], [3.941, 5.61, 20.266], [2.146, 2.689, 22.664], [1.166, 8.44, 20.223], [2.898, 0.761, 22.492], [6.22, 8.097, 23.899], [1.718, 6.693, 17.989], [2.867, 7.335, 19.647], [3.703, 8.02, 21.372], [6.539, 0.482, 22.112], [4.78, 4.313, 22.766], [9.92, 5.653, 20.066], [3.668, 6.758, 24.291], [3.109, 4.303, 21.599], [1.573, 1.719, 15.148], [5.978, 6.755, 17.043], [8.703, 9.484, 23.19], [10.047, 1.018, 22.634], [0.61, 9.294, 17.426], [9.059, 2.613, 24.868], [2.4, 5.752, 12.458], [1.995, 5.852, 22.256], [4.614, 1.504, 23.315], [8.54, 1.039, 18.863], [6.829, 2.051, 14.812], [8.336, 1.142, 23.75], [2.216, 3.756, 17.054], [10.37, 9.503, 21.91], [8.46, 4.269, 23.964], [9.546, 2.713, 20.02], [5.391, 4.984, 18.08], [6.627, 8.268, 20.863], [2.618, 7.885, 23.047], [1.613, 9.816, 22.795], [1.385, 10.334, 19.065], [1.088, 3.015, 18.517], [1.748, 7.061, 15.357], [0.277, 9.856, 14.398], [10.376, 0.617, 16.022], [4.263, 7.463, 16.286], [7.104, 8.342, 16.88], [6.293, 10.406, 16.448], [9.528, 2.188, 14.461], [3.938, 5.676, 14.38], [0.861, 2.971, 13.382], [6.3, 5.873, 15.275], [7.849, 2.115, 12.414], [7.974, 5.973, 13.778], [4.361, 3.39, 15.123], [5.382, 2.767, 12.752], [9.518, 7.832, 18.84], [8.44, 0.406, 17.01], [2.649, 10.386, 13.815], [0.739, 6.663, 13.407], [1.625, 3.692, 20.292], [3.112, 9.149, 18.65]]}, "notes_on_the_results": {"known_limit": "Where our DFT code holds a lanthanide's 4f shell in the core, it uses pslibrary's PAW files with an added f projector. That projector was set by agreement with VASP, so a repeat in VASP isn't wholly independent. "}, "run_times": ["melt and quench of 2 cells with the learned potential PET-MAD, 64 runs (164 atoms): 2,121 to 5,505 s each on 4 vCPUs (AMD EPYC, Intel Xeon).", "r²SCAN relaxation in our DFT code, 128 runs (164 atoms): 119 to 1,366 s each on 16 vCPUs (AMD EPYC, Intel Xeon).", "HSE06 single point in our DFT code, 4 runs (164 atoms): 464 to 1,400 s each on 16 vCPUs (AMD EPYC, Intel Xeon)."]}